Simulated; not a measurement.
{"reaction": "Zr(NiPr2)4 → ZrH(NiPr2)3 + iPrN=CMe2", "what": "β-Hydride elimination from NiPr2 in tetrakis(diisopropylamido)zirconium, in the gas", "ligands": {"NiPr2": "diisopropylamido"}, "about": "Each species is calculated as one uncharged molecule in vacuum, in its lowest form found, whatever its form in a real solid, liquid or vapour. Molecules are chosen to fill series, and some have never been made.", "series": ["β-Hydride elimination from NiPr2 in M(NiPr2)4, in the gas", "β-Hydride elimination from X in ZrX4, in the gas", "β-Hydride elimination from NiPr2 in Zr(NiPr2)Z3, in the gas"], "method": {"program": "The DFT code, in Gaussian basis sets, with all electrons and scalar relativity (X2C).", "structures": "Shapes, conformers and spins were searched with the learned potential OrbMol-v2. The lowest few of each spin were then relaxed in PBE0-D3(BJ), which also gave the harmonic vibrations. That used x2c-TZVPPall on C and H, and the energies' basis on other atoms.", "energies": "Single points on those structures, each with a search for lower electronic states, in x2c-TZVPPall (quadruple zeta from K on) with added diffuse functions, and with no counterpoise correction. Open shells are unrestricted, and so is a singlet where that lowers it. Each species has the spin that is lowest in ωB97M-V, which is the main method. ωB97M(2) is a double hybrid.", "thermal_terms": "An ideal gas at 1 bar, of rigid rotors with PBE0-D3(BJ)'s unscaled harmonic vibrations. The entropy of modes under about 100 cm⁻¹ is damped by Grimme's formula. Only one conformer counts, so entropies and free energies of floppy molecules are rough. All the methods share these terms, and the spin–orbit shift.", "charges_and_bond_orders": "Intrinsic charges and spin populations come from the DFT code's own form of intrinsic atomic orbitals, and bond orders are Wiberg–Mayer indices in similar orbitals.", "spin_orbit_coupling": "Its shift is that of self-consistent two-component PBE0, in a triple-zeta basis with spin–orbit core potentials on heavy atoms. A light degenerate radical has its first-order lowering instead, and a free F, Cl or Br atom has its hydride's shift plus that lowering (an atom's from the DFT code's built-in PBE atom)."}, "check_against_measurements": "This kind of step is unchecked, as the check had no such case. On 16 measured enthalpies of reductive elimination (of H2, CH4, SiH4 or a halogen, mostly from groups 13 and 14), ωB97M-V is off by a mean of 11 kJ/mol (3.7%), and passes the marks that were set beforehand.", "check_of_the_search": "Of 139 random reactions that were searched again, with 2.5 times the effort and other random starts, 0 of 263 species and 2 of 32 saddles came out over 4 kJ/mol lower. The largest fall in a barrier was 41 kJ/mol (13%). The reaction enthalpies moved by a mean of 0.1 kJ/mol (0.04%). That leaves out 1 whose repeat hadn't ended.", "products_less_reactants": {"enthalpy_at_298_K_kJ_per_mol": {"ωB97M-V": 136.9, "PBE0-D3(BJ)": 132.6, "r²SCAN-D4": 122.1, "ωB97M(2)": 133.7}, "agreement": "The 4 values agree on its sign. They span 15 kJ/mol, or 11% of ωB97M-V's.", "its_parts_kJ_per_mol": {"ωB97M-V electronic energy": 159.9, "spin–orbit shift": 0.0, "PBE0-D3(BJ) zero-point energy": -25.8, "heating to 298 K": 2.8}, "PBE0-D3(BJ)_entropy_at_298_K_J_per_mol_K": 232, "ωB97M-V_Gibbs_energy_at_1_bar_kJ_per_mol": {"298 K": 68, "500 K": 21, "700 K": -24}, "D3(BJ)_dispersion's_part_of_PBE0's_value_kJ_per_mol": 61.8}, "barrier": {"path": "One step, in the reactant's spin, in which a hydrogen moves from the ligand's β carbon to the centre, through a four-membered ring. No other mechanism was searched, and one may be faster.", "no_result": "The learned potential OrbMol-v2 found a saddle point, but neither PBE0-D3(BJ) nor ωB97M-V gave one from it that joins these reactants and products. That doesn't show that there is none."}, "species": [{"species": "Zr(NiPr2)4", "name": "tetrakis(diisopropylamido)zirconium", "formula": "C24H56N4Zr", "spin": "singlet", "starts_relaxed": {"by the learned potential": 104, "by DFT, until clearly higher": 1}, "in_PBE0-D3(BJ)": {"bonds_to_the_centre": [{"ligand": "NiPr2", "count": 3, "distances_Å": {"Zr–N": 2.074}, "bond_order": 0.91, "relaxed_force_constant_N_per_m": 246, "ligand's_intrinsic_charge_e": -0.33}, {"ligand": "NiPr2", "count": 1, "distances_Å": {"Zr–N": 2.088}, "bond_order": 0.91, "relaxed_force_constant_N_per_m": 245, "ligand's_intrinsic_charge_e": -0.36}], "angles_degrees": {"N–Zr–N": [106, 107, 108, 109, 117]}, "centre's_charge_e": {"intrinsic": 1.36, "Bader": 2.4}, "dipole_moment_D": 0.54, "highest_filled_level_eV": -5.45, "orbital_gap_eV": 5.14, "zero_point_energy_kJ_per_mol": 2048.7, "entropy_at_298_K_J_per_mol_K": 947, "strongest_harmonic_infrared_bands_[cm⁻¹,km/mol]": [[1209, 171], [1218, 180], [1227, 140], [3053, 296], [3122, 264]], "atoms_Å": "Zr 0.000 0.000 0.000; C -1.804 1.319 3.372; C -1.708 1.290 1.848; C -2.805 2.179 1.264; N -1.641 -0.048 1.268; C -2.761 -0.924 1.582; C -2.498 -1.856 2.766; C -3.174 -1.753 0.376; H -1.669 2.336 3.745; H -1.060 0.679 3.843; H -2.791 0.979 3.694; H -0.752 1.787 1.591; H -3.794 1.752 1.443; H -2.786 3.167 1.730; H -2.673 2.303 0.192; H -3.622 -0.299 1.853; H -1.766 -2.620 2.500; H -3.419 -2.369 3.056; H -2.123 -1.317 3.633; H -3.958 -2.465 0.645; H -2.319 -2.320 0.000; H -3.549 -1.123 -0.429; C -0.142 3.349 -1.313; C -0.338 2.255 -2.352; C 0.865 2.177 -3.289; N -0.645 0.978 -1.721; C -1.728 0.230 -2.363; C -1.494 -0.064 -3.845; C -3.103 0.870 -2.195; H 0.639 3.066 -0.606; H 0.145 4.293 -1.782; H -1.059 3.514 -0.746; H -1.198 2.554 -2.965; H 0.709 1.437 -4.073; H 1.052 3.143 -3.767; H 1.763 1.895 -2.741; H -1.774 -0.746 -1.858; H -2.264 -0.743 -4.217; H -0.522 -0.521 -4.025; H -1.551 0.852 -4.436; H -3.365 0.962 -1.144; H -3.870 0.267 -2.688; H -3.133 1.866 -2.644; C 1.718 3.045 2.048; C 2.199 1.602 1.924; C 1.871 0.811 3.182; N 1.716 0.941 0.714; C 2.761 0.720 -0.292; C 3.790 -0.330 0.122; C 3.476 1.998 -0.728; H 2.169 3.526 2.919; H 1.984 3.624 1.164; H 0.634 3.098 2.167; H 3.293 1.651 1.872; H 0.808 0.575 3.225; H 2.128 1.378 4.079; H 2.419 -0.131 3.207; H 2.258 0.326 -1.192; H 3.316 -1.296 0.286; H 4.301 -0.035 1.042; H 4.553 -0.451 -0.651; H 4.106 2.388 0.074; H 4.126 1.796 -1.582; H 2.771 2.777 -1.012; C 2.059 -2.698 -2.377; C 0.665 -2.224 -1.979; C -0.392 -3.148 -2.589; N 0.514 -1.948 -0.548; C 0.979 -2.976 0.373; C 1.127 -2.393 1.769; C 0.094 -4.220 0.439; H 2.831 -2.038 -1.978; H 2.149 -2.708 -3.466; H 2.261 -3.712 -2.026; H 0.533 -1.252 -2.466; H -0.186 -4.199 -2.387; H -0.412 -3.026 -3.674; H -1.387 -2.919 -2.204; H 1.981 -3.310 0.066; H 0.181 -1.984 2.131; H 1.443 -3.159 2.479; H 1.865 -1.593 1.783; H -0.932 -3.949 0.697; H 0.071 -4.764 -0.502; H 0.468 -4.903 1.206"}}, {"species": "ZrH(NiPr2)3", "name": "tris(diisopropylamido)hydridozirconium", "formula": "C18H43N3Zr", "spin": "singlet", "starts_relaxed": {"by the learned potential": 64, "by DFT, until clearly higher": 2}, "in_PBE0-D3(BJ)": {"bonds_to_the_centre": [{"ligand": "H", "count": 1, "distances_Å": {"Zr–H": 1.895}, "bond_order": 0.79, "relaxed_force_constant_N_per_m": 137, "ligand's_intrinsic_charge_e": -0.35}, {"ligand": "NiPr2", "count": 2, "distances_Å": {"Zr–N": 2.04}, "bond_order": 0.98, "relaxed_force_constant_N_per_m": 287, "ligand's_intrinsic_charge_e": -0.28}, {"ligand": "NiPr2", "count": 1, "distances_Å": {"Zr–N": 2.052}, "bond_order": 0.93, "relaxed_force_constant_N_per_m": 282, "ligand's_intrinsic_charge_e": -0.29}], "angles_degrees": {"H–Zr–N": [101, 105, 116], "N–Zr–N": [110, 111, 113]}, "centre's_charge_e": {"intrinsic": 1.19, "Bader": 2.28}, "dipole_moment_D": 1.19, "highest_filled_level_eV": -5.77, "orbital_gap_eV": 5.54, "zero_point_energy_kJ_per_mol": 1548.3, "entropy_at_298_K_J_per_mol_K": 792, "strongest_harmonic_infrared_bands_[cm⁻¹,km/mol]": [[684, 130], [1546, 347], [3051, 206], [3125, 202], [3132, 111]], "atoms_Å": "Zr 0.000 0.000 0.000; H -0.230 1.388 -1.270; C -0.517 -2.786 -2.780; C -1.058 -2.807 -1.353; C -0.190 -3.687 -0.467; N -1.169 -1.471 -0.794; C -2.500 -0.871 -0.789; C -3.113 -0.714 -2.176; C -3.467 -1.559 0.171; H -0.487 -3.794 -3.201; H 0.497 -2.383 -2.795; H -1.132 -2.161 -3.427; H -2.057 -3.260 -1.387; H -0.047 -4.674 -0.912; H 0.793 -3.230 -0.328; H -0.640 -3.815 0.518; H -2.379 0.166 -0.412; H -2.439 -0.160 -2.829; H -4.062 -0.177 -2.116; H -3.315 -1.689 -2.625; H -3.655 -2.590 -0.136; H -3.059 -1.573 1.181; H -4.429 -1.042 0.191; C 3.036 0.315 2.023; C 3.079 -0.674 0.869; C 3.079 -2.108 1.385; N 1.990 -0.435 -0.069; C 2.370 -0.365 -1.481; C 3.173 0.889 -1.812; C 3.080 -1.615 -1.990; H 3.850 0.130 2.728; H 2.088 0.234 2.559; H 3.126 1.338 1.654; H 4.029 -0.515 0.345; H 2.152 -2.318 1.921; H 3.159 -2.823 0.566; H 3.914 -2.278 2.070; H 1.427 -0.278 -2.055; H 3.410 0.930 -2.878; H 2.603 1.781 -1.549; H 4.118 0.908 -1.263; H 2.504 -2.515 -1.775; H 4.062 -1.722 -1.526; H 3.232 -1.554 -3.070; C -0.648 0.306 4.405; C -1.111 -0.278 3.073; C -0.692 -1.735 2.986; N -0.606 0.423 1.914; C -0.945 1.817 1.705; C -2.416 2.150 1.933; C -0.028 2.829 2.392; H -0.975 -0.334 5.228; H 0.442 0.372 4.435; H -1.054 1.301 4.583; H -2.212 -0.250 3.073; H -0.985 -2.171 2.030; H -1.151 -2.320 3.785; H 0.392 -1.823 3.084; H -0.781 2.020 0.607; H -2.662 2.106 2.996; H -2.641 3.158 1.582; H -3.067 1.449 1.408; H 1.018 2.574 2.220; H -0.206 3.833 1.999; H -0.195 2.857 3.469"}}, {"species": "iPrN=CMe2", "name": "N-isopropyl-2-propanimine", "formula": "C6H13N", "smiles": "CC(C)=NC(C)C", "spin": "singlet"}], "run_times": ["search over shapes, conformers and spins, with the learned potential OrbMol-v2, 3 runs (20 to 85 atoms): 51 to 4,351 s each on 4 vCPUs (AMD EPYC).", "PBE0-D3(BJ) relaxations and vibrations, in the DFT code (85 atoms): 95 s on one H200.", "single points in four functionals, with PBE0's charges and bond orders, in the DFT code (85 atoms): 71 s on one H200.", "PBE0-D3(BJ) relaxations and vibrations, in the DFT code (65 atoms): 1,331 s on 32 vCPUs (AMD EPYC).", "single points in four functionals, with PBE0's charges and bond orders, in the DFT code (65 atoms): 577 s on 32 vCPUs (AMD EPYC).", "PBE0-D3(BJ) relaxations and vibrations, in the DFT code (20 atoms): 37 s on 8 vCPUs (AMD EPYC).", "single points in four functionals, with PBE0's charges and bond orders, in the DFT code (20 atoms): 65 s on 8 vCPUs (AMD EPYC).", "PBE0 single points without and with spin–orbit coupling, in the DFT code, 2 runs (65 to 85 atoms): 84 to 164 s each on 32 vCPUs (Intel Xeon).", "PBE0 single points without and with spin–orbit coupling, in the DFT code (20 atoms): 14 s on 4 vCPUs (AMD EPYC).", "search for the saddle point, with the learned potential OrbMol-v2 (85 atoms): 8,403 s on 4 vCPUs (AMD EPYC).", "PBE0-D3(BJ) saddle search and vibrations, in the DFT code (85 atoms): 95 s on one H200.", "ωB97M-V saddle search, relaxations and vibrations, in the DFT code (85 atoms): 239 s on one H200."]}